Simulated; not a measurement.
{"material": "amorphous HfAl₂O₅", "defect": "Y in place of Hf", "method": "These results are calculated by density functional theory, in the hybrid HSE06 unless a key names another functional. The film is modelled by 6 periodic cells, with no surface, which were chosen from 8 for a low energy and a wide gap. First the learned potential PET-MAD-S 1.6 quenched them from the melt at about 70 K/ps, with springs to keep hot anions from pairing. r²SCAN then aged each by keeping whichever of over 100 local disturbances lowered it, and r²SCAN+rVV10 relaxed it to zero stress. Plain r²SCAN then relaxed its atoms once more. Each site is a random Hf atom of a cell. The film only relaxes about the defect, and isn't melted or annealed with it, so an impurity that was there during growth may be bonded otherwise. Our plane-wave PAW DFT code relaxed each charge at fixed volume and spin, first in r²SCAN (500 eV) from distorted starts and from the neighbouring charges' structures, and then in HSE06 (450 eV) from the best of those, at the k-point (¼, ¼, ¼), with Γ too for the band edges. Spin–orbit coupling and zero-point motion are left out. Charged cells have Kumagai and Oba's correction, and vertical levels that of Gake et al., both in our own code, with the film's dielectric constants from perturbation theory in r²SCAN, at Γ in one to three of its cells.", "known_error": "In our tests, mostly on vacancies, H and main-group guests in oxides and nitrides, a site's thermodynamic level in HSE06 moved by 0.05 eV in VASP at the same structures (root mean square), by 0.2 in a cell four times as large, and by 0.2 with 60% more starts, which moved a mean of six sites by 0.1. Most hardly moved, and a few by 1 eV or more. Those starts moved HSE06's vertical levels by 0.4 eV, and formation energies in both HSE06 and r²SCAN by 0.2, apart from two sites in Si₃N₄. Where we compared them, HSE06's gaps of such cells lay from about 1.5 eV under measured ones (SiO₂ and AlN) to about 1 over (Nb₂O₅), so whether a level near an edge is in a real film's gap isn't settled.", "check_against_measurements": "In HSE06, eleven vertical levels in amorphous oxides were 0.9 eV from measured absorption, photoemission and detrapping energies (root mean square), which misses our bar of 0.6, though an absorption also has the attraction that these leave out. The error in a change was 1.2 eV, against 2.1 for predicting none. HSE06's thermodynamic levels in two silicate glasses failed against redox potentials in melts: under 80% of pairs were in order, and changes were worse than predicting none. A melt compensates each charge and these cells don't, and the errors follow the defect's charge, by about 1 eV for each unit.", "definitions": "A level is the Fermi level at which two relaxed charges are equal in energy, whatever barrier lies between them. A vertical level keeps the atoms of its first charge, and has no attraction between electron and hole. Each method's edges are its own highest filled and lowest empty levels of the same cell with nothing added. They can be tail states, and they and the film's own traps can lie on the miscoordinated atoms that a fast quench leaves. U is the level at which a charge gains an electron less that at which it loses one. It is given only at sites where every carrier is on or beside the defect, and the spin on the Y changes in both steps with no bond between anions made or broken, so its mean needn't be the difference of the mean levels. A carrier counts as spread if under about half of it lies in a sphere of 15 atoms' volume. So small a cell can't hold a shallow, hydrogen-like state. A state with no unpaired electron is spin-restricted. Each method has its own state of each charge, which is the lowest that it found, except that one with a spread carrier has to be 0.7 eV lower to count, and one with a carrier trapped elsewhere 0.5 eV. Charges that weren't tried can be lower, as the film itself can trap further carriers. A bond is any contact within 0.45 Å of the covalent radii's sum that no third atom bridges at over 80°. Formation energies have the Fermi level at the method's own valence edge, and exchange atoms with hcp Y and hcp Hf. They leave out what the glass itself gained, where undoing the defect shows a gain. If the Y held all the change, its formal valence would be the charge plus 4.", "charges_tried": ["0", "−1"], "sites": 6, "levels": [{"charges": "0/−1", "above_valence_edge_in_hse06_ev": {"mean": 0.97, "standard_deviation": 0.19, "sites": 6}, "below_conduction_edge_in_hse06_ev": {"mean": 4.77, "standard_deviation": 0.21, "sites": 6}, "above_valence_edge_by_site_in_hse06_ev": [1.16, 0.85, 1.13, 0.64, 0.94, 1.07], "above_valence_edge_where_all_carriers_are_on_or_beside_the_defect_in_hse06_ev": {"mean": 0.9, "standard_deviation": 0.21, "sites": 4}, "above_valence_edge_in_r2scan_ev": {"mean": 0.29, "standard_deviation": 0.1, "sites": 6}, "notes_on_hse06": ["At 4 of the 6 sites the spin changes on the atoms beside the Y, and hardly on the Y itself.", "At 2 of the 6 sites a carrier lies mainly on the film's atoms beyond the defect's first neighbours at charge 0, in a trap that the film has anyway or that the defect made."]}], "vertical_levels": [{"from_charge": "0", "to_charge": "−1", "above_valence_edge_in_hse06_ev": {"mean": 2.68, "standard_deviation": 0.31, "sites": 4}, "below_conduction_edge_in_hse06_ev": {"mean": 3.1, "standard_deviation": 0.16, "sites": 4}, "above_valence_edge_by_site_in_hse06_ev": [3.04, 2.85, null, 2.43, 2.42, null], "notes_on_hse06": ["At 2 of the 6 sites there is no value, as a carrier lay away from the defect, the orbital nearest the gap wasn't the defect's, the changed state wasn't found on it, or a calculation failed. The mean leaves such sites out."]}], "states_in_hse06": [{"charge": "0", "sites_by_where_its_carriers_lie": {"on or beside the defect": 4, "some trapped elsewhere in the film": 2}, "sites_where_it_is_the_lowest_of_the_charges_tried_somewhere_in_the_gap": 6, "sites_by_unpaired_electrons": {"1": 6}, "sites_by_element_with_most_spin": {"O": 6}, "the_guests_spin_and_bonds_are_of": "the 4 of these sites with no carrier elsewhere", "spin_on_the_added_Y_where_the_state_has_unpaired_electrons": {"mean": -0.01, "standard_deviation": 0.0, "sites": 4}, "bonds_of_the_added_Y": {"O": {"mean_number": 7.0, "mean_length_angstrom": 2.31}}, "formation_energy_in_r2scan_ev": {"mean": 2.45, "standard_deviation": 0.41, "sites": 6}}, {"charge": "−1", "sites_where_it_is_the_lowest_of_the_charges_tried_somewhere_in_the_gap": 6, "sites_by_unpaired_electrons": {"0": 6}, "bonds_of_the_added_Y": {"O": {"mean_number": 7.0, "mean_length_angstrom": 2.3}}, "formation_energy_in_r2scan_ev": {"mean": 2.74, "standard_deviation": 0.36, "sites": 6}}], "film": {"cells": 6, "atoms_in_a_cell": {"Al": 28, "Hf": 14, "O": 70}, "atoms_of_all_its_cells_by_number_of_bonds_in_r2scan": {"Al": {"4": 67, "5": 84, "6": 17}, "Hf": {"5": 4, "6": 35, "7": 39, "8": 6}, "O": {"2": 12, "3": 315, "4": 93}}, "density_in_r2scan_rvv10_g_per_cm3": 5.79, "static_dielectric_constant_in_r2scan": 13.41, "electronic_dielectric_constant_in_r2scan": 3.41, "gap_in_hse06_ev": 5.73, "gap_in_r2scan_ev": 4.59, "cells_found_to_trap_one_hole_stably_with_nothing_added_in_hse06": "6 of 6", "level_of_that_hole_above_valence_edge_in_hse06_ev": {"mean": 0.83, "standard_deviation": 0.22, "sites": 6}, "cells_found_to_trap_one_electron_stably_with_nothing_added_in_hse06": "6 of 6", "level_of_that_electron_above_valence_edge_in_hse06_ev": {"mean": 5.22, "standard_deviation": 0.3, "sites": 6}}, "run_times": ["a batch of r²SCAN relaxations in our DFT code, 54 runs (112 atoms): 14 to 933 s each on 16 vCPUs (AMD EPYC).", "a batch of r²SCAN single points in our DFT code, 6 runs (112 atoms): 10 to 14 s each on 16 vCPUs (AMD EPYC).", "a batch of HSE06 relaxations in our DFT code, 27 runs (112 atoms): 89 to 3,125 s each on 16 vCPUs (AMD EPYC).", "a batch of HSE06 single points in our DFT code, 10 runs (112 atoms): 27 to 104 s each on 16 vCPUs (AMD EPYC)."]}